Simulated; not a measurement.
{"formula": "C5H10Cl3MoO2", "space_group": "P-1", "property": "magnetic ground state among collinear orders", "method": {"name": "r²SCAN+rVV10", "program": "dft", "known_error": "On insulators without a U in our tests, it told rightly whether a magnet has a net moment or is an antiferromagnet in 124 of 135, missed measured ordered moments by 0.4 μB on average, and gave an order to 9 of 22 that really have none. Its competing phases and elements may have used any of our builds. Put on one zero, their energies agreed within 0.13 meV per atom in nine of ten, but about one magnetic run in fifty ended in another state."}, "notes": ["The moments are spins alone, and a site's is that within a sphere whose radius is about 0.4 of its atom's shortest bond.", "A label such as O2 counts that element's sites, in the structure's order.", "Without a U, the gap in r²SCAN+rVV10 of a compound with moments on an open d shell can be several times too narrow."], "caution": "Some of these results are doubtful; see the notes after them.", "values": {"magnetic_order": "ferromagnetic", "kind_of_order_is_decided_in_this_method": false, "net_moment_μB_per_formula_unit": 1.0, "magnetisation_T": 0.047, "site_moments_μB": {"Mo": 0.36, "O2": -0.07, "Cl1": 0.04, "Cl2": 0.04}, "list_of_orders": [{"order": "spins opposed in none of the Mo–Mo pairs at 4.08 Å, none at 4.90 Å, none at 6.08 Å and all at 8.13 Å", "energy_meV_per_magnetic_atom": -0.2}, {"order": "spins opposed in none of the Mo–Mo pairs at 4.08 Å, none at 4.90 Å, all at 6.08 Å and all at 8.13 Å", "energy_meV_per_magnetic_atom": -0.1}, {"order": "spins opposed in none of the Mo–Mo pairs at 4.08 Å, all at 4.90 Å, none at 6.08 Å and all at 8.13 Å", "energy_meV_per_magnetic_atom": 0.0}, {"order": "parallel spins", "energy_meV_per_magnetic_atom": 0}, {"order": "spins opposed in all of the Mo–Mo pairs at 4.08 Å, none at 4.90 Å, none at 6.08 Å and none at 8.13 Å", "energy_meV_per_magnetic_atom": 0.0}]}, "structure": {"cell": {"a": 6.89, "b": 8.693, "c": 9.075, "alpha": 90.86, "beta": 106.89, "gamma": 106.81}, "sites": [["Mo", "2i", 0.1277, 0.4405, 0.339], ["H", "2i", 0.0434, 0.0875, 0.9337], ["H", "2i", 0.0789, 0.0551, 0.7562], ["H", "2i", 0.2951, 0.1028, 0.2262], ["H", "2i", 0.3095, 0.9015, 0.4185], ["H", "2i", 0.337, 0.3522, 0.9988], ["H", "2i", 0.3694, 0.3331, 0.8143], ["H", "2i", 0.3505, 0.9783, 0.0973], ["H", "2i", 0.3917, 0.7832, 0.3065], ["H", "2i", 0.4328, 0.1972, 0.9501], ["H", "2i", 0.4556, 0.9314, 0.7254], ["C", "2i", 0.0656, 0.7682, 0.2314], ["C", "2i", 0.0961, 0.1521, 0.8428], ["C", "2i", 0.2946, 0.8641, 0.2981], ["C", "2i", 0.3221, 0.2653, 0.9048], ["C", "2i", 0.3741, 0.0121, 0.2189], ["O", "2i", -0.0015, 0.3797, 0.7591], ["O", "2i", 0.3494, 0.4976, 0.2907], ["Cl", "2i", 0.1146, 0.728, 0.8798], ["Cl", "2i", 0.1624, 0.2161, 0.4716], ["Cl", "2i", 0.2472, 0.6072, 0.5808]], "relaxed_in": "r²SCAN+rVV10", "starting_structure": "a measured one from the Crystallography Open Database"}, "ground_state": {"method": "r²SCAN+rVV10", "program": "dft", "energy_above_hull_meV_per_atom": 73}, "notes_on_the_results": {"notes": ["By their coarse meshes of k-points, the list's energies can be several meV off.", "The lowest orders that were compared lie within 1 meV per magnetic atom of each other, so in this method the crystal would order only below about 10 K, if at all, unless other pairs of spins couple more strongly.", "The magnetic order is undecided, since the lowest states are too close to rank with confidence. One of them has opposed spins and no net moment, and the values are for another.", "No state is clearly lower than this one, of those found from 17 collinear starts. The list's distances and energies, per Mo, are from rougher runs with fewer k-points, on the structure relaxed from parallel spins. With the full k-points, and relaxed only where that promised a gain, the best other state lies 0.2 meV per Mo lower. That is so slight that parallel spins are shown by convention. The gap depends on the order: in r²SCAN+rVV10 and on the same k-points, another state, with opposed spins and no net moment, has a gap that is 0.07 eV wider. The list leaves out further states, from 0.0 up."]}}